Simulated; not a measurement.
{"material": "A free film of polar orthorhombic (Pca2₁) HfO2 with (010) faces, 8 layers of cations thick, at its crystal's own lattice, with 2 × (O replaced by 2 F) on each face of the cell", "series": ["A free film of polar orthorhombic (Pca2₁) HfO2 with (010) faces, 8 layers of cations thick, at its crystal's own lattice, with both faces ended alike. What changes is the ending.", "A free film of polar orthorhombic (Pca2₁) HfO2 with (010) faces, at its crystal's own lattice, with 2 × (O replaced by 2 F) on each face of the cell. What changes is the thickness.", "A free film of HfO2 with faces that come from the fluorite cube's {100}, 8 layers of cations thick, at its crystal's own lattice, with 2 × (O replaced by 2 F) on each face of the cell. What changes is the phase and its face.", "A free film of a compound in the phase polar orthorhombic (Pca2₁) with (010) faces, 8 layers of cations thick, at its crystal's own lattice, with 2 × (O replaced by 2 F) on each face of the cell. What changes is the compound."], "method": "Plane-wave PAW DFT in VASP 6.6.1, with static nuclei and a 600 eV cutoff, on a neutral periodic film of Hf16O28F8 with 14 Å of vacuum and a dipole correction. It was cut from the crystal's r²SCAN+rVV10 structure (indexed on a cell of 5.225, 5.015 and 5.038 Å at 90.0°, 90.0° and 90.0°), with a face of 5.038 × 5.225 Å at 90.0°. Energies are on a 2×2 k-mesh that is shifted off Γ. Levels are on a 2×2 one with Γ, which can miss a band's edge, and so are HSE06's energies, as differences from r²SCAN+rVV10's. One-shot HSE06 is HSE06's energy and levels on r²SCAN+rVV10's orbitals, without self-consistency. There is no vibrational energy, substrate or electrode. The learned potential PET-MAD, with an electrostatic term of ours, relaxed 692 arrangements of a face on 2 cuts of the crystal, with the inside held, and then 16 whole films. It also relaxed 25 starts made from the forms that like films take at another thickness or strain, in a smaller cell or in a like compound. With steps from PET-MAD, r²SCAN+rVV10 relaxed 2 structures, and this is the lowest that keeps the phase. The others ended +0.96 eV from it. No larger cell was searched, and no other phase unless this film or a like one fell into it. Every atom was free, with no symmetry. The other functionals' values are single points on that structure and on its crystal's. By our own marks, a film keeps its phase if at most a twentieth of its middle layers' bonds break, as few are new, and as vectors they lie within 0.35 Å of the crystal's on average. A bond that moves by over 1.2 Å counts as broken.", "known_errors": ["We have no measured energy for this sort of ending.", "The crystals' ionisation energies in HSE06, one-shot or self-consistent, against 9 from photoemission on oxides and GaN: 7% off on average (our mark is 10%), and 3 are too large in size; the changes between them are 71% off (mark 50%), and 24 of 27 go the right way. This missed our marks.", "A search with twice the effort, from another seed, found a lower form, by over 0.02 J/m², in 3 of 34 films with an ending or moved ions that keep their phase. The largest gain was 0.09 J/m², or 8% of their mean surface energy.", "The records give the forms so found, but a film with no such start may have missed as much.", "In PBEsol, Quantum ESPRESSO's energies for each area differ from VASP's by 1.1% on average, in 82 of our bare films.", "On average over the 348 of our bare HfO2 films that had both, one-shot HSE06 differs from self-consistent HSE06 by 0.3% in the energy for each area, +0.05 eV (+0.6%) in the ionisation energy and +0.13 eV (+2.5%) in the gap.", "Another code, our DFT code, with its own PAW files, puts the polar, antipolar and tetragonal crystals' r²SCAN+rVV10 energies over the monoclinic's within 2.1 meV per cation of VASP's, and within 3.5%."], "doubts": ["Some of these results are doubtful; see the notes after them."], "thickness_at_the_crystal's_density_nm": 2.01, "r²SCAN+rVV10_phase": "Of the 72 bonds that its middle has as cut, it has broken 0, and it has made 0 new. As vectors they lie 0.01 Å from the crystal's. The coordination there is 6.8. So it keeps its phase.", "energies": {"about": "The film's energy over that of its crystal and the gases, for the area of its two faces, so it's their mean. The cell takes up 8 HF and gives off 4 H2O, as free molecules at 0 K.", "surface_energy_J_per_m2": {"r²SCAN+rVV10": -1.321, "r²SCAN": -1.475, "PBEsol": -1.221, "LDA": -1.383, "one-shot HSE06": -1.317, "HSE06": -1.32}, "the_compound's_usual_phase": "monoclinic (P2₁/c)", "the_film's_energy_over_that_phase's_crystal_and_the_gases_meV_per_cation": {"r²SCAN+rVV10": -226.6, "r²SCAN": -241.3, "PBEsol": -190.7, "LDA": -235.5, "one-shot HSE06": -198.7, "HSE06": -198.6}, "its_own_crystal's_part_of_that_meV_per_cation": {"r²SCAN+rVV10": 44.8, "r²SCAN": 61.7, "PBEsol": 60.0, "LDA": 48.6, "one-shot HSE06": 71.9, "HSE06": 72.4}, "coverage": "7.60 × (O replaced by 2 F) per nm²", "energy_of_the_change_from_the_bare_film_eV": {"for": "each (O replaced by 2 F)", "r²SCAN+rVV10": -2.999, "r²SCAN": -2.92, "PBEsol": -2.576, "LDA": -2.888, "one-shot HSE06": -2.67, "HSE06": -2.667, "methods_agree_on_the_sign": "yes"}}, "r²SCAN+rVV10_stress": {"about": "The film's stress beyond its crystal's, as the mean of its two faces. It's positive where a face would shrink, and x is along the cell's first axis.", "surface_stress_N_per_m": {"xx": 1.04, "yy": 0.12, "xy": 0.0}}, "r²SCAN+rVV10_polarisation": {"cations'_mean_shift_against_the_anions_along_x_y_and_the_normal_A": {"in_the_crystal": [-0.287, 0.0, 0.0], "in_the_film's_middle": [-0.286, 0.0, 0.0]}, "about_that_shift": "The film's is the crystal's, plus the mean change in each middle cation's offset from the centre of the 8 anions that are its nearest in the unstrained crystal.", "that_shift_in_the_middle_along_the_crystal's_as_percent_of_it": 99}, "levels_eV": {"the_top's_vacuum_over_the_bottom's": {"r²SCAN+rVV10": 0.0, "r²SCAN": 0.0, "PBEsol": 0.0, "LDA": 0.0, "HSE06": 0.0}, "about_the_edges": "Against the vacuum beside each face. The film's own edges are its last filled and first empty levels, wherever in the film they lie. The crystal's edges are those of the bulk, placed by the mean potential at the middle layers' cations, so they leave out surface states and confinement.", "the_film's_own_edges": {"r²SCAN+rVV10": {"top": {"ionisation_energy": 8.05, "electron_affinity": 3.01}, "bottom": {"ionisation_energy": 8.05, "electron_affinity": 3.01}, "gap": 5.04}, "one-shot HSE06": {"top": {"ionisation_energy": 8.81, "electron_affinity": 2.5}, "bottom": {"ionisation_energy": 8.81, "electron_affinity": 2.5}, "gap": 6.31}, "HSE06": {"top": {"ionisation_energy": 8.87, "electron_affinity": 2.65}, "bottom": {"ionisation_energy": 8.87, "electron_affinity": 2.65}, "gap": 6.22}}, "the_crystal's_edges": {"r²SCAN+rVV10": {"top": {"ionisation_energy": 8.04, "electron_affinity": 3.03}, "bottom": {"ionisation_energy": 8.04, "electron_affinity": 3.03}, "gap": 5.01}, "one-shot HSE06": {"top": {"ionisation_energy": 8.8, "electron_affinity": 2.52}, "bottom": {"ionisation_energy": 8.79, "electron_affinity": 2.52}, "gap": 6.27}, "HSE06": {"top": {"ionisation_energy": 8.85, "electron_affinity": 2.67}, "bottom": {"ionisation_energy": 8.85, "electron_affinity": 2.67}, "gap": 6.18}}, "change_in_the_crystal's_ionisation_energy_from_the_bare_film_as_the_faces'_mean": {"r²SCAN+rVV10": 0.22, "one-shot HSE06": 0.21, "HSE06": 0.28, "methods_agree_on_the_sign": "yes"}}, "r²SCAN+rVV10_structure": {"about": "Coordinations are Hoppe's effective ones, with their weighted bond lengths. An anion's charge is Bader's, with its hydrogens'. A face's anions are those down to 1.2 Å under its outer layer of cations.", "space_group_within_0.05_A": "Pca2_1", "its_cut_leaves_two_like_faces": true, "the_crystal": {"coordination": 6.8, "bond_A": 2.131, "bader_charge_e": 2.66, "anions": ["4 O on 3 cations at 2.10 Å, -1.32 e", "4 O on 4 cations at 2.17 Å, -1.34 e"]}, "layers_of_cations_from_the_top": {"coordination": [6.9, 6.8, 6.8, 6.8, 6.8, 6.8, 6.8, 6.9], "bond_A": [2.091, 2.134, 2.13, 2.13, 2.13, 2.13, 2.134, 2.091], "bader_charge_e": [2.77, 2.67, 2.66, 2.66, 2.66, 2.66, 2.67, 2.77]}, "spacings_between_them_A": [2.682, 2.335, 2.685, 2.328, 2.685, 2.335, 2.682], "their_changes_from_the_crystal's_percent": [-0.2, 0.3, -0.1, 0.0, 0.0, 0.3, -0.2], "each_face's_anions_and_any_foreign_ones_inside": {"top": ["4 F on 2 cations at 2.10 Å, -0.73 e", "2 O on 3 cations at 2.09 Å, -1.31 e"], "bottom": ["4 F on 2 cations at 2.10 Å, -0.73 e", "2 O on 3 cations at 2.09 Å, -1.31 e"]}, "cell_A": [[5.038, 0.0, 0.0], [0.0, 5.225, 0.0], [0.0, 0.0, 34.1]], "fractional_positions": {"F": "0.4544 0.2986 0.7954; 0.9544 0.2019 0.7954; 0.0064 0.7310 0.7826; 0.5063 0.7695 0.7826; 0.5064 0.2695 0.2173; 0.0064 0.2308 0.2173; 0.9543 0.7018 0.2046; 0.4543 0.7986 0.2046", "Hf": "0.2407 0.0352 0.7600; 0.7407 0.4654 0.7600; 0.2437 0.5318 0.6813; 0.7436 0.9688 0.6813; 0.7442 0.4678 0.6129; 0.2443 0.0328 0.6129; 0.2438 0.5331 0.5341; 0.7438 0.9675 0.5341; 0.7438 0.4675 0.4659; 0.2438 0.0331 0.4659; 0.2442 0.5328 0.3871; 0.7442 0.9677 0.3871; 0.7436 0.4687 0.3187; 0.2436 0.0317 0.3187; 0.7407 0.9653 0.2400; 0.2407 0.5351 0.2400", "O": "0.0960 0.3627 0.7305; 0.5960 0.1378 0.7305; 0.1099 0.8699 0.7099; 0.6100 0.6306 0.7099; 0.4936 0.2663 0.6528; 0.9936 0.2343 0.6528; 0.9948 0.7344 0.6413; 0.4947 0.7662 0.6413; 0.6077 0.1317 0.5842; 0.1076 0.3689 0.5842; 0.1072 0.8687 0.5629; 0.6072 0.6318 0.5629; 0.4939 0.2651 0.5060; 0.9939 0.2355 0.5060; 0.9939 0.7355 0.4940; 0.4939 0.7651 0.4940; 0.6072 0.1318 0.4371; 0.1071 0.3687 0.4371; 0.1076 0.8689 0.4158; 0.6076 0.6316 0.4158; 0.4947 0.2662 0.3587; 0.9947 0.2343 0.3587; 0.9936 0.7342 0.3472; 0.4935 0.7662 0.3472; 0.6098 0.1306 0.2901; 0.1098 0.3698 0.2901; 0.0958 0.8626 0.2695; 0.5958 0.6377 0.2695"}}, "notes_on_the_results": {"doubts": ["It lies on another cut of the crystal than the one that breaks the fewest bonds, on which it ended higher or left its phase. Like films may lie on either cut, and a difference between them can be mainly due to that.", "The bare film that its change counts from lies on another cut of the crystal, so that change includes rearranging the film from one cut to the other.", "The bare film that its change counts from is only metastable, 0.14 J/m² over one that has left the phase, in r²SCAN+rVV10."]}, "run_times": ["a crystal's r²SCAN+rVV10 relaxation in VASP, with steps from PET-MAD (12 atoms): 430 s on 8 vCPUs (AMD EPYC).", "a search of the faces with the learned potential PET-MAD, 7 runs (48 to 52 atoms): 71 to 251 s each on 16 vCPUs (AMD EPYC, Intel Xeon).", "a film's r²SCAN+rVV10 relaxation in VASP, with steps from PET-MAD, 9 runs (48 to 52 atoms): 338 to 1,084 s each on 16 vCPUs (AMD EPYC, Intel Xeon).", "relaxations with the learned potential PET-MAD, 11 runs (48 to 52 atoms): 23 to 94 s each on 8 vCPUs (AMD EPYC, Intel Xeon).", "a film's single points in VASP, in r²SCAN+rVV10, r²SCAN, PBEsol and the LDA, with Bader's charges by critic2, 2 runs (48 to 52 atoms): 915 to 2,387 s each on 16 vCPUs (AMD EPYC, Intel Xeon).", "a film's one-shot HSE06 single point in VASP, after one in r²SCAN+rVV10, 2 runs (48 to 52 atoms): 326 to 690 s each on 16 vCPUs (AMD EPYC).", "a film's HSE06 single point in VASP, after one in r²SCAN+rVV10, 2 runs (48 to 52 atoms): 2,110 to 3,452 s each on 32 vCPUs (AMD EPYC).", "a crystal's single points in VASP, in r²SCAN+rVV10, r²SCAN, PBEsol and the LDA, with Bader's charges by critic2, 2 runs (12 atoms): 212 to 257 s each on 8 vCPUs (AMD EPYC).", "a crystal's one-shot HSE06 single point in VASP, after one in r²SCAN+rVV10, 3 runs (12 atoms): 124 to 157 s each on 8 vCPUs (AMD EPYC).", "a crystal's HSE06 single point in VASP, after one in r²SCAN+rVV10 (12 atoms): 361 s on 16 vCPUs (AMD EPYC).", "a crystal's HSE06 single point in VASP, after one in r²SCAN+rVV10, 2 runs (12 atoms): 583 to 599 s each on 32 vCPUs (AMD EPYC).", "a crystal's r²SCAN+rVV10 relaxation in VASP, with steps from PET-MAD (12 atoms): 473 s on 16 vCPUs (AMD EPYC).", "a crystal's single points in VASP, in r²SCAN+rVV10, r²SCAN, PBEsol and the LDA, with Bader's charges by critic2 (12 atoms): 176 s on 16 vCPUs (AMD EPYC).", "a molecule's r²SCAN+rVV10 relaxation in VASP, and its single points in the other functionals, 2 runs (2 to 3 atoms): 457 to 496 s each on 16 vCPUs (AMD EPYC)."]}